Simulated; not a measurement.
{"material": "C2/m Ni₃Sn₄(100) on Cmce CoGe₂(201)", "family": "joints between two conductors", "design": {"substrate": "CoGe2", "film": "Ni3Sn4", "fit": 1}, "method": "One abrupt interface between two stoichiometric slabs in vacuum, at 0 K, with the film strained to the substrate. Indices are on the axes of each space group's standard setting. Each crystal was relaxed beforehand in r²SCAN+rVV10 in VASP. The learned potential PET-MAD ranked its faces and endings, and with D3 chose the arrangement, and but for magnetic metals and some other magnets set the film's thinning and inner displacements and each slab's far face, which DFT holds as they are. r²SCAN+rVV10 in our DFT code (PAW, 480 eV, dipole correction) relaxed up to 6 Å on each side of the interface, and the same atoms of each slab alone, for up to three pairs of endings. The values are those of the pair with the highest work of separation less the cost of its two cuts, which is the potential's less what the bare slabs gain in DFT.", "check_against_measurements": {"summary": "The works were compared with published values for 30 pairs. The 6 pairs of solid elements, whose values rest on estimated surface energies, were 0.27 J/m² off (root mean square), but the 24 of a metal on a carbide, nitride or boride, mostly measured as liquid drops and then raised by 28% (the median by which the solid metals' calculated surface energies exceed their liquids' measured surface tensions), were 1.3 J/m² too high on average, and their differences hardly beat predicting none (1.15 against 1.26 J/m²). The work functions of 41 faces, nearly all of elements, were 0.31 eV off, and 0.11 eV too low on average. Works between other compounds, and the distance, are unchecked. About a fifth of the library was added after this comparison: most of its magnets, ordered alloys and semimetals, every crystal of over 24 atoms, and those with Pr, Nd or a noble gas.", "properties": {"work of separation": {"bar": "missed, with an error in a change of 1.18 J/m², against a bar of 0.45 and 1.44 for predicting no change", "least_change_taken_as_resolved": "1.45 J/m²"}, "contact potential": {"bar": "missed, with an error in a change of 0.41 eV, against a bar of 0.30 and 0.82 for predicting no change", "least_change_taken_as_resolved": "0.45 eV"}}}, "warnings": ["Nothing tests how far the two crystals would react in time, or whether this interface could be grown. Other faces, endings or oxygen contents can give very different values."], "substrate": {"formula": "CoGe2", "space_group": "Cmce", "lattice_lengths_A": [10.748, 5.582, 5.584], "face": "(201)", "cells_in_the_ending": 1, "outer_planes_before_relaxing": "CoGe, CoGe₂ at 0.4 Å, Ge at 0.7 Å, CoGe at 2.1 Å", "on_the_relaxed_bare_face": "each element's outermost atom lies at a depth of 0.0 Å for Ge and 0.3 Å for Co", "bare_work_function_eV": 4.82}, "film": {"formula": "Ni3Sn4", "space_group": "C2/m", "lattice_lengths_A": [12.135, 4.041, 5.201], "face": "(100)", "cells_in_the_ending": 1, "outer_planes_before_relaxing": "Ni, Sn at 0.8 Å, Sn at 2.0 Å, Ni at 2.5 Å", "on_the_relaxed_bare_face": "each element's outermost atom lies at a depth of 0.0 Å for Ni and 0.6 Å for Sn", "note": "The lattice lengths are the unstrained crystal's, and the bare levels the strained film's.", "bare_work_function_eV": 4.21}, "fit": "4 cells of Ni₃Sn₄(100) on 2 of CoGe₂(201), with [010] along [1-1-2], in 86.5 Å² and 128 atoms; the film is strained by +3.2% and −0.2% in the plane and −1.1% along its normal", "values": {"work_of_separation_J_per_m2": 2.52, "shortest_distance_across_A": 2.26, "contact_potential_eV": -0.62}, "standard_errors": {}, "definitions": {"work_of_separation_J_per_m2": "The energy to part the interface into two relaxed slabs, with the film still strained.", "shortest_distance_across_A": "The shortest distance between an atom of the substrate and one of the film.", "contact_potential_eV": "The film's work function less the substrate's, on the bare faces that join."}, "search": ["the learned potential PET-MAD, with D3's dispersion, relaxed 48 placings of 3 pairs of endings, and has a work of separation of 2.60 J/m² for this one", "CoGe₂ ends, before relaxing and in one cell of its face, in CoGe, CoGe₂ at 0.4 Å, Ge at 0.7 Å, CoGe at 2.1 Å", "Ni₃Sn₄ ends, before relaxing and in one cell of its face, in Ni, Sn at 0.8 Å, Sn at 2.0 Å, Ni at 2.5 Å"], "other_endings": ["in the same DFT with Ni₃Sn₄ ending in Sn, Ni at 0.5 Å, Ni at 1.3 Å, Sn at 1.8 Å, which ranks 0.68 J/m² behind: contact potential −0.44 eV and work of separation 1.74 J/m², with a bare work function of 4.38 eV for Ni₃Sn₄ and Ni–Ge nearest across (its joined cell's furthest atom, of Ge, moved 0.53 Å)", "in the same DFT with Ni₃Sn₄ ending in Sn, Ni at 0.8 Å, Sn at 1.7 Å, Sn at 2.9 Å, which ranks 0.69 J/m² behind: contact potential −0.44 eV and work of separation 1.73 J/m², with a bare work function of 4.38 eV for Ni₃Sn₄ and Ni–Ge nearest across (its joined cell's furthest atom, of Sn, moved 0.45 Å)"], "bonding": "shortest distance across 2.26 Å (Ni–Ge, the film's atom first); contacts within 1.17 times their covalent radii and 0.7 Å of both atoms' shortest: Ni–Ge 10.4 per nm² at 2.26–2.61 Å, Ni–Co 2.3 per nm² at 2.47–2.91 Å, Sn–Co 3.5 per nm² at 2.55–2.85 Å, Sn–Ge 4.6 per nm² at 2.74–2.99 Å", "structure": {"cell_A": [[2.791, 7.75, 0.0], [-11.164, 0.0, 0.0], [0.0, 0.0, 35.84]], "symbols": "Ge Co Ge Ge Co Ge Ge Co Ge Ge Co Ge Ge Co Ge Ge Co Ge Ge Co Ge Ge Co Ge Ge Co Ge Ge Co Ge Ge Co Ge Ge Co Ge Ge Co Ge Ge Co Ge Ge Co Ge Ge Co Ge Ge Co Ge Ge Co Ge Ge Co Ge Ge Co Ge Ge Co Ge Ge Co Ge Ge Co Ge Ge Co Ge Sn Sn Ni Ni Sn Sn Ni Sn Sn Ni Ni Sn Sn Ni Sn Sn Ni Ni Sn Sn Ni Sn Sn Ni Ni Sn Sn Ni Sn Sn Ni Ni Sn Sn Ni Sn Sn Ni Ni Sn Sn Ni Sn Sn Ni Ni Sn Sn Ni Sn Sn Ni Ni Sn Sn Ni", "substrate_atoms": 72, "positions_from_the_learned_potential_A": [[-4.06, 4.34, 6.9], [-5.54, 2.55, 7.23], [-1.39, 0.6, 7.12], [-4.19, 0.56, 7.17], [-2.81, 6.34, 7.33], [-6.69, 4.68, 7.37], [-4.76, 6.12, 8.69], [-2.8, 4.53, 9.12], [-1.4, 2.55, 9.08], [-4.15, 2.55, 9.11], [-2.79, 0.57, 9.23], [-7.5, 6.81, 9.44], [-0.88, 0.32, 10.7], [-5.59, 6.55, 10.99], [-6.99, 4.56, 11.04], [-4.21, 4.58, 11.05], [-5.59, 2.58, 11.08], [-3.68, 1.08, 11.41], [-1.9, 2.35, 12.61], [-5.57, 0.84, 12.93], [-6.97, 6.56, 12.95], [-4.16, 6.61, 12.97], [-2.79, 4.62, 13.05], [-4.71, 3.11, 13.32], [-6.46, 4.35, 14.62], [-2.79, 2.84, 14.8], [-4.21, 0.89, 14.93], [-1.44, 0.83, 14.87], [-5.59, 6.64, 14.9], [-3.66, 5.16, 15.28], [-7.45, 6.35, 16.45], [-5.49, 4.98, 16.81], [-4.22, 2.96, 16.75], [-1.31, 2.79, 16.83], [-5.67, 0.96, 16.93], [-4.86, 7.27, 17.29], [1.52, 4.34, 6.9], [0.05, 2.55, 7.23], [-6.98, 0.6, 7.12], [-9.77, 0.56, 7.17], [-8.39, 6.34, 7.33], [-1.1, 4.68, 7.37], [0.82, 6.12, 8.69], [-8.39, 4.53, 9.12], [-6.98, 2.55, 9.08], [-9.74, 2.55, 9.11], [-8.37, 0.57, 9.23], [-1.92, 6.81, 9.44], [-6.46, 0.32, 10.7], [-0.01, 6.55, 10.99], [-1.41, 4.56, 11.04], [1.37, 4.58, 11.05], [-0.01, 2.58, 11.08], [-9.26, 1.08, 11.41], [-7.48, 2.35, 12.63], [-0.0, 0.82, 12.9], [-1.38, 6.59, 12.97], [1.41, 6.58, 12.97], [-8.38, 4.6, 13.02], [0.87, 3.09, 13.33], [-0.88, 4.34, 14.63], [-8.36, 2.88, 14.84], [-9.78, 0.82, 14.83], [-7.0, 0.89, 14.92], [-0.01, 6.59, 14.92], [-9.27, 5.08, 15.33], [-1.89, 6.5, 16.39], [0.08, 4.84, 16.86], [-9.85, 2.7, 16.67], [-7.01, 3.0, 17.05], [-0.03, 0.75, 16.79], [0.85, 7.11, 17.24], [-3.74, 1.43, 28.94], [-7.26, 0.62, 28.01], [-2.07, 7.41, 27.26], [-7.61, 2.98, 26.52], [-5.2, 2.0, 26.11], [-8.56, 1.13, 24.93], [-6.58, 2.58, 24.07], [-4.59, 4.03, 23.26], [-8.02, 3.21, 22.09], [-5.61, 2.17, 21.54], [-3.51, 3.54, 20.89], [-7.35, 0.7, 20.3], [-4.46, 1.55, 19.22], [-1.14, 6.97, 18.46], [-8.62, 3.36, 28.94], [-0.98, 2.56, 28.01], [-9.74, 1.6, 27.26], [-1.33, 4.91, 26.52], [1.08, 3.94, 26.11], [-2.28, 3.06, 24.93], [-0.3, 4.52, 24.07], [1.72, 5.97, 23.25], [-1.75, 5.07, 22.1], [0.7, 4.17, 21.57], [-8.32, 5.58, 20.77], [-1.04, 2.6, 20.27], [-9.51, 3.91, 19.12], [-8.69, 1.41, 18.31], [-2.34, 5.3, 28.94], [-5.86, 4.5, 28.01], [-3.46, 3.54, 27.26], [-6.21, 6.85, 26.52], [-3.8, 5.88, 26.11], [-7.17, 5.0, 24.93], [-5.18, 6.46, 24.07], [-5.98, 0.15, 23.26], [-6.62, 7.07, 22.1], [-4.24, 6.09, 21.55], [-2.1, 7.39, 20.91], [-5.89, 4.49, 20.27], [-3.21, 5.62, 19.13], [-2.71, 3.23, 18.53], [-7.23, 7.24, 28.94], [0.42, 6.44, 28.01], [-8.35, 5.47, 27.26], [-2.72, 1.04, 26.52], [-0.32, 0.06, 26.11], [-0.89, 6.94, 24.93], [-1.7, 0.64, 24.07], [0.31, 2.1, 23.24], [-3.13, 1.24, 22.13], [-0.68, 0.29, 21.53], [-9.75, 1.73, 20.8], [0.35, 6.52, 20.36], [-7.84, 7.61, 19.14], [-7.35, 5.05, 18.42]], "relaxed_positions_A": [[-4.06, 4.34, 6.9], [-5.54, 2.55, 7.23], [-1.39, 0.6, 7.12], [-4.19, 0.56, 7.17], [-2.81, 6.34, 7.33], [-6.69, 4.68, 7.37], [-4.76, 6.12, 8.69], [-2.8, 4.53, 9.12], [-1.4, 2.55, 9.08], [-4.15, 2.55, 9.11], [-2.79, 0.57, 9.23], [-7.5, 6.81, 9.44], [-0.88, 0.32, 10.7], [-5.59, 6.55, 10.99], [-6.99, 4.56, 11.04], [-4.21, 4.58, 11.05], [-5.59, 2.58, 11.08], [-3.68, 1.08, 11.41], [-1.91, 2.33, 12.62], [-5.56, 0.84, 12.93], [-6.97, 6.54, 12.96], [-4.16, 6.58, 12.98], [-2.79, 4.58, 13.09], [-4.7, 3.09, 13.32], [-6.44, 4.33, 14.62], [-2.79, 2.8, 14.85], [-4.22, 0.85, 14.94], [-1.43, 0.8, 14.89], [-5.58, 6.58, 14.93], [-3.64, 5.13, 15.33], [-7.41, 6.33, 16.47], [-5.47, 4.91, 16.85], [-4.25, 2.89, 16.76], [-1.32, 2.74, 16.85], [-5.76, 0.93, 17.0], [-4.84, 7.2, 17.27], [1.52, 4.34, 6.9], [0.05, 2.55, 7.23], [-6.98, 0.6, 7.12], [-9.77, 0.56, 7.17], [-8.39, 6.34, 7.33], [-1.1, 4.68, 7.37], [0.82, 6.12, 8.69], [-8.39, 4.53, 9.12], [-6.98, 2.55, 9.08], [-9.74, 2.55, 9.11], [-8.37, 0.57, 9.23], [-1.92, 6.81, 9.44], [-6.46, 0.32, 10.7], [-0.01, 6.55, 10.99], [-1.41, 4.56, 11.04], [1.37, 4.58, 11.05], [-0.01, 2.58, 11.08], [-9.26, 1.08, 11.41], [-7.48, 2.32, 12.63], [-0.0, 0.82, 12.89], [-1.38, 6.56, 12.98], [1.42, 6.55, 12.97], [-8.38, 4.56, 13.05], [0.86, 3.07, 13.34], [-0.87, 4.32, 14.64], [-8.36, 2.87, 14.86], [-9.77, 0.79, 14.83], [-7.0, 0.87, 14.92], [0.02, 6.55, 14.97], [-9.26, 5.07, 15.37], [-1.88, 6.49, 16.43], [0.09, 4.79, 16.89], [-9.85, 2.67, 16.69], [-7.02, 2.97, 17.02], [-0.01, 0.71, 16.83], [0.84, 7.08, 17.27], [-3.75, 1.39, 28.98], [-7.27, 0.59, 28.05], [-2.08, 7.38, 27.3], [-7.62, 2.94, 26.56], [-5.21, 1.97, 26.14], [-8.58, 1.09, 24.96], [-6.59, 2.55, 24.11], [-4.59, 4.01, 23.29], [-8.02, 3.2, 22.09], [-5.62, 2.16, 21.59], [-3.51, 3.51, 20.92], [-7.34, 0.66, 20.33], [-4.48, 1.56, 19.24], [-1.16, 6.96, 18.51], [-8.64, 3.33, 28.98], [-0.99, 2.53, 28.05], [-9.75, 1.57, 27.3], [-1.34, 4.88, 26.56], [1.07, 3.91, 26.14], [-2.3, 3.03, 24.96], [-0.31, 4.49, 24.11], [1.73, 5.95, 23.28], [-1.76, 5.04, 22.11], [0.69, 4.15, 21.62], [-8.34, 5.57, 20.77], [-1.06, 2.58, 20.26], [-9.56, 3.89, 19.13], [-8.64, 1.38, 18.3], [-2.36, 5.27, 28.98], [-5.88, 4.47, 28.05], [-3.47, 3.5, 27.3], [-6.22, 6.82, 26.56], [-3.82, 5.84, 26.14], [-7.18, 4.97, 24.96], [-5.2, 6.42, 24.11], [-5.97, 0.12, 23.31], [-6.62, 7.05, 22.13], [-4.24, 6.07, 21.6], [-2.1, 7.39, 20.94], [-5.9, 4.49, 20.29], [-3.24, 5.61, 19.18], [-2.74, 3.23, 18.54], [-7.24, 7.21, 28.98], [0.4, 6.4, 28.05], [-8.36, 5.44, 27.3], [-2.74, 1.01, 26.56], [-0.33, 0.03, 26.14], [-0.9, 6.91, 24.96], [-1.71, 0.61, 24.11], [0.33, 2.08, 23.26], [-3.13, 1.22, 22.16], [-0.68, 0.27, 21.59], [-9.75, 1.7, 20.79], [0.36, 6.5, 20.39], [-7.84, 7.57, 19.16], [-7.37, 4.97, 18.42]], "largest_force_eV_per_A": 0.033}, "run_times": ["structure search with the learned potential PET-MAD and D3 (128 atoms): 206 s on 16 vCPUs (AMD EPYC).", "r²SCAN+rVV10 relaxation of a slab in our DFT code, 7 runs (56 to 128 atoms): 71 to 461 s each on 16 vCPUs (AMD EPYC).", "r²SCAN+rVV10 single point of a slab in our DFT code, 7 runs (56 to 128 atoms): 71 to 501 s each on 16 vCPUs (AMD EPYC, Intel Xeon)."]}